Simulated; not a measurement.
{"formula": "Ag2FeSnS4", "space_group": "I-42m", "property": "magnetic ordering temperature, exchange couplings and magnons", "method": {"name": "r²SCAN fit to collinear orders' energies, with a classical Monte Carlo", "program": "The DFT code and UppASD 6.0.2", "known_error": "On insulators in our tests, it came within a quarter of the measured ordering temperature for 8 of 17, and was mostly too high."}, "notes": ["These values belong to the calculated collinear order, which may well not be the real one, and another order would have others.", "The couplings are from the energies of collinear orders, with the relaxed crystal held. 12 runs were made, in cells of up to 32 atoms. The k-meshes have 24 to 64 points.", "The model leaves out anisotropy, which can hold a collinear order against a small gain.", "The Curie–Weiss temperature is much rougher than an ordering temperature, and can have the wrong sign where couplings compete.", "A coupling's neighbours are the number of such pairs that an atom of its first site has, on average.", "With the same couplings, quantum spins S would have mean-field and Curie–Weiss temperatures (S + 1)/S times as large as these classical ones.", "For Cr, Mn, Fe and Ni, r²SCAN's couplings are about 1.2 to 2.2 times too strong (judging by Alaei et al., arXiv:2504.15764). Classical spins order too low, which partly hides that in the temperature.", "The values leave out spin–orbit coupling.", "The remaining notes are on the crystal's structure and ground state.", "r²SCAN can choose the wrong magnetic order, or give one to a crystal that really has none."], "caution": "Some of these results are doubtful; see the notes after them.", "structure": {"cell": {"a": 5.544, "c": 11.897}, "sites": [["Ag", "4d", 0, 0.5, 0.25], ["Fe", "2a", 0, 0, 0], ["Sn", "2b", 0, 0, 0.5], ["S", "8i", 0.2408, 0.2408, 0.1139]], "relaxed_in": "r²SCAN", "starting_structure": "a calculated one from the Materials Project"}, "values": {"neel_temperature_K": null, "mean_field_temperature_K": null, "curie_weiss_temperature_K": -71, "model_keeps_the_order": false, "magnon_bandwidth_meV": null, "mean_spins_with_what_they_induce_μB": {"Fe": 4.0}, "chief_couplings": [{"pair": "Fe–Fe", "distance_Å": 5.54, "neighbours": 4, "spins": "half opposed", "J_meV": -2.32}, {"pair": "Fe–Fe", "distance_Å": 7.12, "neighbours": 8, "spins": "half opposed", "J_meV": -0.52}, {"pair": "Fe–Fe", "distance_Å": 7.84, "neighbours": 4, "spins": "opposed", "J_meV": -1.24}]}, "ground_state": {"method": "r²SCAN", "program": "dft", "energy_above_hull_meV_per_atom": 26, "magnetic_order": "antiferromagnetic"}, "notes_on_the_results": {"notes": ["They are fitted to E = −Σ J e·e over pairs of unit vectors, so a positive J favours parallel spins. There are 3 couplings, out to 7.8 Å, which take in those of longer bonds. The fit misses the energies by 0.30 meV per spin, where those energies span 12 meV per spin. So large a misfit could hide weak couplings that matter, so the results are rough.", "All of one atom's couplings add up to: Fe +4.98 meV. In such a sum each counts as positive where it favours this order. In the model, parallel spins lie 12 meV per spin above this order, with the structure held.", "Cooled in UppASD, the model ends in a spiral or canted state, 0.11 meV per spin below this order. That gain is 4.2% of the cooled state's energy. In that state the Fe–Fe pairs at 7.12 Å that are parallel in this order have a mean cosine of −0.14, and the Fe–Fe pairs at 7.12 Å that are opposed in this order have a mean cosine of −0.09. The gain is under twice what the fit misses its own energies by, so it doesn't show which state is really lower.", "In a classical Monte Carlo (UppASD) the cooled state orders at 5.5 K, against 20 K in mean field. Since that state isn't the collinear order that was calculated, neither of its temperatures is given as a value.", "The remaining notes are on the crystal's structure and ground state.", "Without a U, the gap in r²SCAN of a compound with moments on an open d shell can be several times too narrow."]}, "run_times": {"this_property": ["r²SCAN single point, 8 runs (spin-polarised): from 24 s (16 atoms, 64 k-points) to 2.3 min (32 atoms, 36 k-points) on 16 vCPUs, summing to 13 min.", "r²SCAN single point, 4 runs (16 atoms, spin-polarised): from 34 s (48 k-points) to 54 s (64 k-points) on 4 vCPUs (AMD EPYC), summing to 3.2 min.", "UppASD, classical Heisenberg Monte Carlo temperature scan with the model's ground state (2 spins and 16 couplings per cell, supercells of some thousands of spins): 27 s on 16 vCPUs (Intel Xeon).", "Together these used 3.7 vCPU-hours."]}}